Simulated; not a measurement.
{"formula": "Ca3Ir(CN)3", "space_group": "P6_3/m", "property": "dielectric response", "method": {"name": "r²SCAN perturbation theory, at 0 K", "program": "dft", "known_error": "In our tests against measurements, in r²SCAN, electronic permittivities over 5, in transition metals' compounds, were typically 16% too high (12 crystals), and static ones under 20 in those compounds were 13% off (10, mostly measured at room temperature)."}, "notes": ["In our tests on crystals that have gaps under 1.5 eV and no Pb or Bi, the electronic permittivity was up to 40% off.", "The indices and the reflectance, at normal incidence, hold well below the gap and above the vibrations, and the polarisability is by Clausius and Mossotti's relation. A single permittivity is a mean over directions, and the single index and the reflectance follow from the mean electronic permittivity. The principal indices are listed lowest first, and the birefringence is their spread.", "Tensors have x along a and y in the plane of a and b, and a Born tensor is that of the atom at its site's listed position, with a row for each direction of the field.", "The listed frequencies are harmonic, at Γ and transverse, with each degenerate set given once. Stability away from Γ wasn't calculated.", "The values leave out spin–orbit coupling."], "caution": "Some of these results are doubtful; see the notes after them.", "structure": {"cell": {"a": 8.564, "c": 5.067}, "sites": [["Ca", "6h", 0.3566, 0.0626, 0.25], ["Ir", "2c", "1/3", "2/3", 0.25], ["C", "6h", 0.1353, 0.7044, 0.25], ["N", "6h", 0.0185, 0.748, 0.25]], "relaxed_in": "r²SCAN", "starting_structure": "a guess, made by putting other elements into a known structure and scaling its cell"}, "values": {"static_permittivity": 12.5, "electronic_permittivity": 5.45, "ionic_permittivity": 7.03, "refractive_index": 2.34, "principal_refractive_indices": [2.154, 2.42, 2.42], "birefringence": 0.266, "reflectance_below_the_gap": 0.16, "electronic_polarisability_Å3_per_formula_unit": 23.0, "static_permittivity_tensor": [[13.1, 0, 0], [0, 13.1, 0], [0, 0, 11.2]], "electronic_permittivity_tensor": [[5.86, 0, 0], [0, 5.86, 0], [0, 0, 4.64]], "born_charges_e": [{"site": "Ca", "mean": 2.35, "tensor": [[1.69, -0.98, 0], [-1.16, 2.96, 0], [0, 0, 2.41]]}, {"site": "Ir", "mean": -3.9, "tensor": [[-3.69, -0.1, 0], [0.1, -3.69, 0], [0, 0, -4.33]]}, {"site": "C", "mean": 1.65, "tensor": [[3.5, -0.78, 0], [-0.2, 0.86, 0], [0, 0, 0.6]]}, {"site": "N", "mean": -2.7, "tensor": [[-4.8, 0.25, 0], [-0.23, -1.74, 0], [0, 0, -1.57]]}], "infrared_active_frequencies_cm-1": [110, 111, 167, 242, 250, 503, 586, 595, 1751], "permittivity_that_each_adds": [0.63, 0.51, 1.47, 2.32, 1.51, 0.16, 0.14, 0.04, 0.25], "other_optical_frequencies_cm-1": [56, 72, 93, 107, 109, 110, 137, 151, 182, 183, 187, 233, 241, 264, 264, 277, 285, 408, 421, 514, 546, 551, 586, 600, 601, 602, 1704, 1803, 1814], "highest_polar_longitudinal_frequency_cm-1": 1808}, "ground_state": {"method": "r²SCAN", "program": "dft", "energy_above_hull_meV_per_atom": 13, "magnetic_order": "none"}, "notes_on_the_results": {"notes": ["The k-mesh may be coarse for the vibrations. It wasn't refined further, since a small error in their forces would change the static permittivity by under 4%.", "The least direct gap is only 1.31 eV in r²SCAN, whose gaps are usually too narrow, so the electronic permittivity and the figures that grow with it may be too large. In our tests r²SCAN's ε∞ was 7% above measurement in GaAs, but 29% in Cu₂O, whose band edge has d states.", "Of the 7.03 that the ions add to the mean permittivity, 2.32 comes from the vibration at 242 cm⁻¹ (kinetic energy 50% N and 35% Ca), 1.51 from that at 250 cm⁻¹ (61% N and 37% Ca) and 1.47 from that at 167 cm⁻¹ (52% Ca, 31% N and 14% Ir). The lowest vibration that adds 0.1 or more is at 110 cm⁻¹ (48% Ir, 29% Ca and 21% N), and adds 0.63. The polar vibrations' mean frequency, weighted by what each adds and taken over inverse squares, is 183 cm⁻¹.", "The lowest optical vibration's kinetic energy is 66% Ir, 16% N and 10% Ca, and the highest one's 60% C and 40% N.", "The structure's symmetry forbids piezoelectricity.", "The remaining notes are on the crystal's structure and ground state.", "At its size, the gap in r²SCAN is typically 20 to 40% too narrow, by our tests, and can be under half the real one."]}, "run_times": {"this_property": ["r²SCAN DFPT Γ-point phonons, permittivity and Born charges with their ground state (20 atoms, 96 k-points, further k-points of its own for the field's response): 54 s on 16 vCPUs (Intel Xeon)."]}}